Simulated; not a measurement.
{"formula": "Cs2AgRuCl6", "space_group": "P-3m1", "property": "band gap", "method": {"name": "HSE06, without phonons or spin–orbit coupling", "program": "dft", "known_error": "In our one test on a magnet of a 4d or 5d metal HSE06's gap was about 2 eV wider than the measured one, and in 44 magnetic insulators of 3d metals it missed by 0.7 eV on average."}, "notes": ["The least direct gap is taken within one spin.", "An atomic sphere holds only a third to three quarters of a 4d or 5d ion's spin.", "The remaining notes are on the crystal's structure and ground state.", "r²SCAN+rVV10 can choose the wrong magnetic order, or give one to a crystal that really has none."], "caution": "The crystal's structure or ground state is in some doubt; see the notes after the results.", "values": {"band_gap_eV": 1.7, "gap_type": "indirect", "valence_top_at": "M", "conduction_bottom_at": "A", "least_direct_gap_eV": 2.08, "least_direct_gap_at": "M", "sizes_of_the_largest_moments_within_atomic_spheres_μB": {"Ru": 0.78}}, "structure": {"cell": {"a": 7.126, "c": 6.22}, "sites": [["Cs", "2d", "1/3", "2/3", 0.2361], ["Ag", "1a", 0, 0, 0], ["Ru", "1b", 0, 0, 0.5], ["Cl", "6i", 0.1626, 0.8374, 0.7118]], "relaxed_in": "r²SCAN+rVV10", "starting_structure": "a calculated one, made by putting other elements into a structure from the Materials Project or the Crystallography Open Database and relaxing it with the learned potential PET-OMat"}, "ground_state": {"method": "r²SCAN+rVV10", "program": "dft", "energy_above_hull_meV_per_atom": 12, "band_gap_eV": 0.3, "magnetic_order": "ferromagnetic", "kind_of_order_is_decided_in_this_method": false}, "notes_on_the_results": {"notes": ["Both edges belong to the minority spin.", "The remaining notes are on the crystal's structure and ground state.", "The magnetic order is undecided, since the lowest states are too close to rank with confidence.", "The gap depends on the order: in r²SCAN+rVV10 and on the same k-points, another state, with opposed spins and no net moment, has a gap that is 0.22 eV wider.", "The ground state leaves out spin–orbit coupling, which is strong on Ru, and can change or remove the moments, and with them the order and any gap."]}, "run_times": {"this_property": ["HSE06 single point with band energies, 2 runs (10 atoms, 36 k-points, spin-polarised): 34 s (bands at 7 k-points) and 39 s (bands at 2 k-points) on 16 vCPUs (Intel Xeon)."]}}